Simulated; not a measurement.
{"formula": "Ag5ZnGa8", "space_group": "I-4", "property": "relaxed structure and formation energy", "method": {"name": "r²SCAN", "program": "dft", "known_error": "On alloys and other crystals with few anions or none in our tests, it missed measured formation enthalpies by 0.05 eV per atom and volumes by 1.5% on average. Its competing phases and elements may have used any of our builds. Put on one zero, their energies agreed within 0.13 meV per atom in nine of ten, but about one magnetic run in fifty ended in another state."}, "notes": ["The hull is built from a list of measured and predicted phases of these elements, in the same method. Most of those were relaxed by a learned potential and then loosely by DFT, which in a few left the potential's cell as it was.", "In our tests the cohesive energies of 22 transition metals missed by 0.4 eV per atom on average, and a compound carries its elements' errors in proportion.", "The states at the Fermi level are averaged over about 0.1 eV.", "A label such as Ag1 counts that element's sites, in the structure's order.", "The formation energy is relative to fcc Ag, hcp Zn and α-Ga.", "Our list of phases has no other structure of this formula, so none was compared."], "caution": "Some of these results are doubtful; see the notes after them.", "structure": {"cell": {"a": 8.68, "c": 6.75}, "sites": [["Ag", "2a", 0, 0, 0], ["Ag", "8g", 0.0883, 0.1546, 0.6483], ["Zn", "2c", 0, 0.5, 0.25], ["Ga", "8g", 0.1088, 0.3805, 0.9184], ["Ga", "8g", 0.1248, 0.2183, 0.2495]], "relaxed_in": "r²SCAN", "before_relaxation": {"source": "a calculated one from the Alexandria database", "space_group": "I-4", "cell": {"a": 8.221, "c": 7.679}, "sites": [["Ag", "2a", 0, 0, 0], ["Ag", "8g", 0.087, 0.179, 0.6126], ["Zn", "2c", 0, 0.5, 0.25], ["Ga", "8g", 0.0492, 0.3397, 0.9298], ["Ga", "8g", 0.1324, 0.2131, 0.2527]]}}, "values": {"formation_energy_eV_per_atom": 0.091, "energy_above_hull_meV_per_atom": 108, "cohesive_energy_eV_per_atom": 2.66, "band_gap_eV": 0.0, "states_at_fermi_level_per_eV_per_atom": 0.35, "unenhanced_sommerfeld_coefficient_mJ_per_K2_per_mol_of_atoms": 0.82, "density_g_per_cm3": 7.59, "volume_Å3_per_atom": 18.16, "magnetic_order": "none", "dimensions_of_bonding": 3, "is_polar": false, "nearest_neighbours_Å": {"Zn–Ga": 2.64, "Ga–Ga": 2.65, "Ag–Ga": 2.68}, "neighbours": {"Ag1": "4 Ga at 2.76 Å and 4 Ag at 2.83 Å", "Ag2": "7 Ga at 2.68 to 3.07 Å and 4 Ag (1 at 2.83, 2 at 2.96 and 1 at 3.09 Å)", "Zn": "8 Ga (4 at 2.64 and 4 at 2.67 Å)", "Ga1": "1 Zn at 2.64 Å, 5 Ga at 2.65 to 3.02 Å and 3 Ag (1 at 2.68, 1 at 2.77 and 1 at 3.07 Å)", "Ga2": "2 Ga at 2.65 and 2.72 Å, 1 Zn at 2.67 Å and 5 Ag (3 at 2.76, 1 at 2.77 and 1 at 2.81 Å)"}, "shortest_distances_of_other_pairs_Å": {"Ag–Zn": 3.88}, "lowest_mixture_of_other_formulas": [{"formula": "Ga", "share_of_atoms": 0.476}, {"formula": "Ag4ZnGa", "space_group": "Pnma", "share_of_atoms": 0.429, "formation_energy_eV_per_atom": -0.036, "structure_is_from": "Alexandria"}, {"formula": "Ag3Ga", "space_group": "R3", "share_of_atoms": 0.095, "formation_energy_eV_per_atom": -0.014, "structure_is_by_analogy": true}], "energy_above_that_mixture_meV_per_atom": 108}, "notes_on_the_results": {"notes": ["DFT reaches this structure both by itself and after a learned potential has taken the relaxation's first steps. No distortion of lower symmetry was looked for, except any that an order of spins or orbitals brings, so the crystal may be unstable against one.", "The crystal's relaxation moved far from the starting structure.", "No lower state came from starting with parallel spins."]}, "run_times": {"relaxation_and_ground_state": ["The learned potential PET-MAD, first guess at the structure, which DFT may not use (14 atoms): 15 s on 4 vCPUs (AMD EPYC).", "r²SCAN single point, 3 runs (14 atoms): from 24 s (45 k-points, spin-polarised) to 35 s (160 k-points, light settings) on 4 vCPUs (Intel Xeon), summing to 84 s.", "r²SCAN single point, 3 runs (14 atoms): from 19 s (160 k-points, spin-polarised, light settings) to 21 s (320 k-points) on 16 vCPUs (Intel Xeon), summing to 61 s.", "r²SCAN relaxation, 5 runs (14 atoms): from 10 s (4×4×4 k-mesh, 5 steps) to 30 s (320 k-points, 4 steps) on 16 vCPUs, summing to 94 s.", "r²SCAN single point with band energies (14 atoms, 192 k-points, bands at 125 k-points): 24 s on 16 vCPUs (Intel Xeon).", "Together these used 54 vCPU-minutes."]}}